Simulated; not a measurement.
{"formula": "CaBi2O4", "space_group": "Fdd2", "property": "effective masses", "method": {"name": "r²SCAN without spin–orbit coupling or phonons, as the bare bands' conductivity masses, averaged over each edge's carriers at 300 K", "program": "The DFT code and BoltzTraP2 26.3.1", "known_error": "Without spin–orbit coupling, masses in compounds of Tl, Pb, Bi, Po or At can be far off, and in our tests on two lead chalcogenides were about four times the measured ones or more."}, "notes": ["A carrier's mass is the harmonic mean over directions.", "The distance to the next band is the least at one k-point, among the states within 0.1 eV of the edge.", "Spin–orbit coupling on its heavy atoms can change the masses markedly.", "Coordinates of k are in the reciprocal axes of the conventional cell.", "The remaining notes are on the crystal's structure and ground state.", "The gap in r²SCAN is typically 20 to 30% too narrow, by our tests.", "With spin–orbit coupling a gap in r²SCAN is usually too narrow, so it needn't be nearer the real one than the gap without."], "caution": "Some of these results are doubtful; see the notes after them.", "structure": {"cell": {"a": 11.526, "b": 12.029, "c": 6.681}, "sites": [["Ca", "8a", 0, 0, 0], ["Bi", "16b", 0.0487, 0.2417, 0.7488], ["O", "16b", 0.1299, 0.1657, 0.4911], ["O", "16b", 0.1167, 0.4059, 0.2422]], "relaxed_in": "r²SCAN", "starting_structure": "a calculated one from the Alexandria database"}, "values": {"electron_mass_mₑ": 0.58, "electron_masses_by_direction_mₑ": {"along b": 0.46, "along c": 0.65, "along a": 0.67}, "electron_density_of_states_mass_mₑ": 0.64, "effective_density_of_conduction_states_at_300_K_per_cm3": 1.3e+19, "conduction_bottom_at": "Γ", "distance_to_the_next_conduction_band_eV": 0.0, "hole_mass_mₑ": 0.66, "hole_masses_by_direction_mₑ": {"along a": 0.47, "along b": 0.56, "along c": 1.6}, "hole_density_of_states_mass_mₑ": 1.2, "effective_density_of_valence_states_at_300_K_per_cm3": 3.1e+19, "valence_top_at": "near k = (0, 0, 0.32)", "distance_to_the_next_valence_band_eV": 1.36}, "ground_state": {"method": "r²SCAN", "program": "dft", "energy_above_hull_meV_per_atom": 135, "magnetic_order": "none"}, "notes_on_the_results": {"notes": ["With spin–orbit coupling the conduction bottom is at the zone-boundary point k = (1, 0, 0), so the electrons' masses may differ from these.", "The remaining notes are on the crystal's structure and ground state.", "The crystal lies 135 meV per atom above another structure of this formula, one from the Materials Project in space group C2/c."]}, "run_times": {"this_property": ["r²SCAN single point with band energies, 2 runs (14 atoms, 45 k-points): 15 s (bands at 1 k-point) and 37 s (bands at 51 k-points) on 4 vCPUs (Intel Xeon).", "r²SCAN single point with band energies, 5 runs (14 atoms, 45 k-points): from 15 s (bands at 180 k-points) to 53 s (bands at 320 k-points) on 16 vCPUs, summing to 2.8 min.", "BoltzTraP2, band interpolation and Boltzmann transport (14 atoms, 3 bands, 711 irreducible k-points): 20 s on 4 vCPUs (AMD EPYC).", "Together these used 49 vCPU-minutes."]}}